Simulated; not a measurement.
{"formula": "AgIrF5", "space_group": "C2/c", "property": "electric field gradients and quadrupole couplings", "method": {"name": "r²SCAN", "program": "dft", "known_error": "These runs use the DFT code's usual PAW data, as the ground state did."}, "notes": ["The gradients are for atoms at rest. Vzz is the tensor's principal value of largest size. A coupling is the size of eQVzz/h, for the isotope's tabulated quadrupole moment Q (Stone, IAEA, INDC(NDS)-0833, 2021). A site's number counts its element's sites in the structure's order.", "Spin–orbit coupling is left out, which can move the gradients at and beside Ir. In our tests it moved some heavy elements' by next to nothing, and Bi's in Bi₂Se₃ by over half.", "The gradients are those of the magnetic state, whose order, uneven filling of the orbitals or slight distortion can give a site a gradient or an asymmetry that the structure's symmetry forbids. Where it makes a site's atoms differ, the largest is given. An NQR line leaves out the hyperfine field of that order, which would split it.", "The gradient at Ir depends on how its open d shell is filled, which spin–orbit coupling, left out here, can change. In our tests on four salts of Fe with nearly degenerate d orbitals, the splittings were mostly 1.6 to 3 times too large.", "The remaining notes are on the crystal's structure and ground state.", "The magnetic orders were compared without spin–orbit coupling, which is strong on Ir, and can change which is lowest.", "r²SCAN can choose the wrong magnetic order, or give one to a crystal that really has none."], "caution": "The crystal's structure or ground state is in some doubt; see the notes after the results.", "values": {"sites": {"Ag": {"Vzz_1e21_V_per_m2": 4.01, "asymmetry": 0.57}, "Ir": {"Vzz_1e21_V_per_m2": -14.2, "asymmetry": 0.79, "Vzz_axis": "at 84° to its shortest bond (to F)", "isotope": "191Ir", "quadrupole_coupling_size_MHz": 279, "highest_NQR_line_MHz": 153}, "F1": {"Vzz_1e21_V_per_m2": 19.3, "asymmetry": 0.74}, "F2": {"Vzz_1e21_V_per_m2": 17.1, "asymmetry": 0.26}, "F3": {"Vzz_1e21_V_per_m2": 18.3, "asymmetry": 0.48}}}, "structure": {"cell": {"a": 8.687, "b": 6.869, "c": 7.46, "beta": 109.7}, "sites": [["Ag", "4e", 0, 0.478, 0.25], ["Ir", "4a", 0, 0, 0], ["F", "4e", 0, 0.1065, 0.25], ["F", "8f", 0.0686, 0.2631, 0.9772], ["F", "8f", 0.2217, 0.0839, 0.6223]], "relaxed_in": "r²SCAN", "starting_structure": "a calculated one from the Alexandria database"}, "ground_state": {"method": "r²SCAN", "program": "dft", "energy_above_hull_meV_per_atom": 22, "magnetic_order": "antiferromagnetic"}, "notes_on_the_results": {"notes": ["By Löwdin's projections in the DFT code, Ir's d orbitals hold 6.74 electrons, and dxy + dx²−y² − (dxz + dyz)/2 − dz² is −0.54, with z along the axis of Vzz. These counts move charge from anions to cations, so they compare only between sites with like neighbours, and to about 0.03 electron. A positive imbalance makes Vzz more positive, but uneven p orbitals, which aren't counted, often outweigh it.", "The gradient at Ir is less sure than the known error says.", "The remaining notes are on the crystal's structure and ground state.", "The crystal lies 22 meV per atom above another structure of this formula, one built by analogy with a form of AgGeF₅, in space group C2/c too but with its atoms arranged differently.", "Without a U, the gap in r²SCAN of a compound with moments on an open d shell can be several times too narrow.", "We don't give the band gap with spin–orbit coupling, which is in doubt."]}, "run_times": {"this_property": ["r²SCAN single point with electric field gradients (14 atoms, 192 k-points, spin-polarised): 3.0 min on 4 vCPUs (Intel Xeon).", "r²SCAN single point (14 atoms, 192 k-points, spin-polarised): 49 s on 16 vCPUs (AMD EPYC).", "Together these used 25 vCPU-minutes."]}}